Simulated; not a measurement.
{"title": "HF replacing OH on (*O)₃Si(OH), with a neighbouring group of the surface as the proton's relay, on amorphous SiO₂ with 4.1 OH per nm², at site 3", "sort": "exchange of an end group", "process": "chemical etching, by neutral molecules or atoms in a vacuum, with no ions, light or solvent", "equation": "(*O)₃Si(OH) + HF(g) → (*O)₃SiF + H₂O(g)", "notation": "A star marks an atom that is bound to the rest of the solid, a dot a dangling bond, and (g) one molecule or atom in the gas.", "surface": "amorphous SiO₂ with 4.1 OH per nm². The values are those of this slab's site 3 alone, and a glass's other sites can differ widely, even with the same formula.", "molecules": ["HF, hydrogen fluoride"], "series": [{"series": "A molecule breaks one of a surface atom's bonds (the etchant: HF; the surface: amorphous SiO₂ with 4.1 OH per nm²; the site: 3; the bond: to OH; the atom's end groups: (OH); the atom's bonds to the solid: 3)", "what_changes": "the proton's relay", "here": "a group of the surface"}, {"series": "A molecule breaks one of a surface atom's bonds (the etchant: HF; the proton's relay: a group of the surface; the atom's end groups: (OH); the atom's bonds to the solid: 3; the kind of bond: an end group's)", "what_changes": "the surface and its site", "here": "amorphous SiO₂ with 4.1 OH per nm²; site 3; (*O)₃Si(OH); bond to OH"}], "method": {"slab": "The slab was cut from a glass that the learned potential PET-MAD-S 1.6 quenched from the melt, and that r²SCAN+rVV10 relaxed to zero stress. Its lower part is held, and the cut bonds there are capped with H or OH. That potential chose which silanols to condense, and annealed the top, and r²SCAN+rVV10 then chose among several forms. For this record DFT relaxed all but the 34 held atoms of the slab's 101 (Si₂₉H₁₂O₆₀), in a periodic cell of 12.05 by 12.04 Å at 91° (1.45 nm²) that is 25 Å high.", "dft": "Plane-wave PAW DFT, with a cutoff of 570 eV (around which the plane waves fade out), the Γ point alone, Gaussian smearing of 0.01 eV and a dipole correction. Each gas is one molecule in a box, at the same cutoff. Structures were converged on r²SCAN+rVV10's own forces, to 0.03 eV/Å unless a doubt says otherwise, by our optimiser, in which a learned potential only chooses the next point. Each energy is then a single point with a search for lower electronic states, magnetic ones included. The values in HSE06-D3(BJ), rev-vdW-DF2, RPBE and ωB97M-V are such single points on r²SCAN+rVV10's structures, and not those methods' own minima or saddles. RPBE has no dispersion term, so can put a state that dispersion binds, as it does a large adsorbed molecule, far too high.", "search": "Paths were searched with the potential PET-MAD (PET-MAD-S 1.6, learned from r²SCAN without spin), with D3(BJ) added. From 1 choice of reacting atoms it relaxed 157 poses with the bonds half made, tried to climb from 7 of them to saddles, and drove the bonds from 16 other starts, and found 23 paths, repeats included. One of the lowest paths was then tried in DFT. Each saddle has a negative curvature in DFT, and was followed down on both sides. A lower path, or another reaction altogether, may exist. Any barrier between the gas and the path's start wasn't searched for in DFT. Beside those counts, a second search from 26 new starts, with another learned potential, offered DFT no further path. The lowest product was also sought by a second search, from new starts. Paths were only sought at the bonds that have a relay nearby, but products at any of the site's like bonds. DFT also relaxed an adsorbed form that an earlier search had met on this surface, for this step or another. That gave the adsorbed complex.", "clusters": "A value “on a cluster” is the slab's in ωB97M-V, plus the named method's less ωB97M-V's on H7FO5Si2, which is cut from each structure around the reacting atoms, with H on its 4 cut bonds. A gas is its own cluster. Those runs are the DFT code's, all-electron and scalar-relativistic, with the functionals in x2c-TZVPPall with added diffuse functions, and with no counterpoise correction. CCSD(T) is on restricted Hartree–Fock orbitals, with a frozen core and frozen natural orbitals, in x2c-TZVPPall, and MP2 adds the step to x2c-QZVPPall with diffuse functions, without extrapolating. Whatever the cluster leaves out, such as most of a molecule's binding by dispersion, stays the hybrid's. As a test of the cut, the change from r²SCAN+rVV10 to ωB97M-V in the barrier differs by 0.03 eV between cluster and slab, or 2% of that value.", "zero_point_terms": "They are harmonic, from the vibrations of 11 atoms at and around the reacting bonds, with all the others held.", "warnings": "The optimiser's points go through the program's interface for dynamics, which can warn of a trajectory's energy whenever the search jumps to an unrelated structure. A real change of electronic state at a given structure shows against its single point, and is then listed as a doubt."}, "known_errors": ["Where 17 saddles from the same search were set against experiments, mostly for small molecules on silicon and metals, r²SCAN+rVV10's energy from the gas was off by 0.38 eV on average (70% of their mean size), and too low in 16. Against seven measured activation energies of eliminations from silanes, halodisilanes and germanes in the gas, r²SCAN+rVV10 with zero-point terms was off by 0.18 eV on average (8%), and missed our mark on the changes between like reactions (0.28 eV off, or about 100% of their mean size). On those molecules ωB97M-V (7%) and CCSD(T) (5%) met our marks. The highest step of one atom's removal didn't predict the measured activation energies of eight whole etches of Si and SiO₂, and missed our mark. Three of those, all by halogens or their atoms, had a stage for which no path to a stable product was found, and the other five were off by 0.8 eV on average (about 80%).", "In a random 44 steps with a whole barrier, a harder search from another seed moved that by a mean 0.04 eV (3%), and lowered no highest saddle by over 0.05 eV, but in two it found only a barrier 0.3 or 0.5 eV (5 or 48%) higher. Of eight with a partial or stray path, it lowered one by 1.05 eV (75% of those barriers' mean). Of 11 with no barrier, it gave a saddle in one. ", "Energies are electronic ones, extrapolated to no smearing, with no zero-point, thermal or entropy terms and no spin–orbit coupling. They hold for this slab and coverage, and the slab's size wasn't varied for this case."], "doubts": ["This is one patch of 1.5 nm² of one glass, whose sites differ from each other and from other patches'. It has strained small rings, and hollows about 5 Å deep."], "reacting_bonds": {"mechanism_searched": "The reacting Si atom gains F, and the O atom from which it parts gains H. The proton goes by way of a neighbouring group of the surface, which takes it and gives up one of its own.", "site_and_mechanism": "by a relay", "bonds_to_form": ["Si79–F102", "O96–H103", "O100–H97"], "bonds_to_break": ["F102–H103", "O96–H97", "Si79–O100"]}, "outcome": "One saddle was found on the path.", "values": [{"quantity": "barrier", "definition": "The energy of the saddle less that of the adsorbed complex. The path itself starts 0.13 eV above the latter, and no barrier between those two was calculated.", "eV": {"r²SCAN+rVV10": 1.59, "CCSD(T) on a cluster": 1.76, "HSE06-D3(BJ)": 1.75, "rev-vdW-DF2": 1.6, "RPBE": 1.83, "ωB97M-V": 1.65}, "agreement": "The slab's 4 methods with dispersion span 0.16 eV, or 10% of r²SCAN+rVV10's value.", "zero_point_term_to_add_eV": {"r²SCAN+rVV10": 0.0}}, {"quantity": "saddle's energy from the gas", "definition": "The energy of the saddle less that of the reactants apart. It's negative where the saddle lies below the gas's level.", "eV": {"r²SCAN+rVV10": 0.83, "CCSD(T) on a cluster": 1.11, "HSE06-D3(BJ)": 1.03, "rev-vdW-DF2": 0.88, "RPBE": 1.39, "ωB97M-V": 0.98}, "agreement": "The slab's 4 methods with dispersion agree on the sign, and span 0.20 eV, or 24% of r²SCAN+rVV10's value. RPBE, without dispersion, has the same sign as r²SCAN+rVV10.", "zero_point_term_to_add_eV": {"r²SCAN+rVV10": 0.08}}, {"quantity": "reverse barrier", "definition": "The energy of the saddle less that of the path's end.", "eV": {"r²SCAN+rVV10": 1.45, "CCSD(T) on a cluster": 1.6, "HSE06-D3(BJ)": 1.44, "rev-vdW-DF2": 1.29, "RPBE": 1.25, "ωB97M-V": 1.52}, "agreement": "The slab's 4 methods with dispersion span 0.23 eV, or 16% of r²SCAN+rVV10's value.", "zero_point_term_to_add_eV": {"r²SCAN+rVV10": -0.02}}, {"quantity": "adsorption energy", "definition": "The energy of the adsorbed complex less that of the reactants apart. It's negative where the gas binds, before it reacts. Only places near the reacting sites were searched.", "eV": {"r²SCAN+rVV10": -0.76, "CCSD(T) on a cluster": -0.65, "HSE06-D3(BJ)": -0.72, "rev-vdW-DF2": -0.72, "RPBE": -0.44, "ωB97M-V": -0.66}, "agreement": "The slab's 4 methods with dispersion agree on the sign, and span 0.10 eV, or 13% of r²SCAN+rVV10's value. RPBE, without dispersion, has the same sign as r²SCAN+rVV10.", "zero_point_term_to_add_eV": {"r²SCAN+rVV10": 0.09}}, {"quantity": "reaction energy", "definition": "The energy of the products apart less that of the reactants apart. It's negative where the step releases energy. The surface after was relaxed from this path's end, and may not be in its lowest form.", "eV": {"r²SCAN+rVV10": -0.31, "CCSD(T) on a cluster": -0.28, "HSE06-D3(BJ)": -0.29, "rev-vdW-DF2": -0.29, "RPBE": -0.39, "ωB97M-V": -0.27}, "agreement": "The slab's 4 methods with dispersion agree on the sign, and span 0.04 eV, or 13% of r²SCAN+rVV10's value. RPBE, without dispersion, has the same sign as r²SCAN+rVV10.", "zero_point_term_to_add_eV": {"r²SCAN+rVV10": -0.01}}, {"quantity": "reaction energy before anything leaves", "definition": "The energy of the path's end less that of the reactants apart.", "eV": {"r²SCAN+rVV10": -0.62, "CCSD(T) on a cluster": -0.5, "HSE06-D3(BJ)": -0.41, "rev-vdW-DF2": -0.41, "RPBE": 0.14, "ωB97M-V": -0.53}, "agreement": "The slab's 4 methods with dispersion agree on the sign, and span 0.21 eV, or 34% of r²SCAN+rVV10's value. RPBE, without dispersion, has the opposite sign to r²SCAN+rVV10.", "zero_point_term_to_add_eV": {"r²SCAN+rVV10": 0.1}}, {"quantity": "desorption energy of what leaves", "definition": "The energy of the products apart less that of the path's end. It includes the surface's relaxation afterwards, and no barrier to it was searched for.", "eV": {"r²SCAN+rVV10": 0.31, "CCSD(T) on a cluster": 0.22, "HSE06-D3(BJ)": 0.12, "rev-vdW-DF2": 0.12, "RPBE": -0.52, "ωB97M-V": 0.27}, "agreement": "The slab's 4 methods with dispersion agree on the sign, and span 0.19 eV, or 61% of r²SCAN+rVV10's value. RPBE, without dispersion, has the opposite sign to r²SCAN+rVV10.", "zero_point_term_to_add_eV": {"r²SCAN+rVV10": -0.11}}], "rate_constants": {"about": "log₁₀ of rates in s⁻¹ over one saddle at one site, by harmonic transition-state theory. Each takes its method's energies, and r²SCAN+rVV10's quantum vibrations of the atoms that the zero-point terms cover, with those under 50 cm⁻¹ raised to that. The spread is that of the methods with dispersion. It isn't the whole error, since tunnelling, other paths, anharmonic motion and the other atoms' entropy are left out. None is given where a barrier is too low for the theory, or from a molecule that the method binds by under 3kT. They haven't been checked against measurements, and aren't rates of growth or etching.", "tables": [{"of": "From the gas over the saddle. It's for a free site and an ideal gas at 1 Torr, and holds while adsorbed molecules mostly desorb again. None is given where they would mostly fill the site.", "rates": [{"celsius": 250, "log10_per_second": {"r²SCAN+rVV10": -6.6, "CCSD(T) on a cluster": -9.2, "HSE06-D3(BJ)": -8.5, "rev-vdW-DF2": -7.1, "RPBE": -11.9, "ωB97M-V": -8.0}, "spread_in_decades": 2.6}, {"celsius": 600, "log10_per_second": {"r²SCAN+rVV10": -3.2, "CCSD(T) on a cluster": -4.8, "HSE06-D3(BJ)": -4.3, "rev-vdW-DF2": -3.5, "RPBE": -6.4, "ωB97M-V": -4.1}, "spread_in_decades": 1.6}]}, {"of": "From the adsorbed complex over the saddle. The molecule can desorb instead, so this doesn't rank gases by how readily they react.", "rates": [{"celsius": 25, "log10_per_second": {"r²SCAN+rVV10": -14.8, "CCSD(T) on a cluster": -17.7, "HSE06-D3(BJ)": -17.6, "rev-vdW-DF2": -15.1, "RPBE": -18.9, "ωB97M-V": -15.8}, "spread_in_decades": 2.9}, {"celsius": 250, "log10_per_second": {"r²SCAN+rVV10": -3.4, "CCSD(T) on a cluster": -5.0, "HSE06-D3(BJ)": -4.9, "rev-vdW-DF2": -3.5, "RPBE": -5.7, "ωB97M-V": -3.9}, "spread_in_decades": 1.6}, {"celsius": 600, "log10_per_second": {"r²SCAN+rVV10": 2.7, "CCSD(T) on a cluster": 1.7, "HSE06-D3(BJ)": 1.8, "rev-vdW-DF2": 2.6, "RPBE": 1.3, "ωB97M-V": 2.4}, "spread_in_decades": 1.0}]}, {"of": "Backwards from the path's end over the saddle. The molecule can desorb instead, so this doesn't rank gases by how readily they react.", "rates": [{"celsius": 25, "log10_per_second": {"r²SCAN+rVV10": -12.3, "CCSD(T) on a cluster": -14.9, "HSE06-D3(BJ)": null, "rev-vdW-DF2": null, "RPBE": null, "ωB97M-V": -13.4}}, {"celsius": 250, "log10_per_second": {"r²SCAN+rVV10": -2.2, "CCSD(T) on a cluster": null, "HSE06-D3(BJ)": null, "rev-vdW-DF2": null, "RPBE": null, "ωB97M-V": -2.8}}]}]}, "notes": ["The search met a form of the surface 0.02 eV below the one that it began from, and energies count from the lower. A state that doesn't share that form may be too high by about as much.", "A separate search over sites and conformers found no product of this equation alone that lies more than 0.05 eV below this path's."], "states": {"about": "All of these are r²SCAN+rVV10's, unless a key names another method. An atom's number is its place in the cell, and a bonded neighbour is any atom within about 1.3 times the sum of the covalent radii, which at a saddle can be a mere contact. Energies count from the surface before the step, with any arriving gas far away. An imaginary wavenumber is from DFT's curvature along a direction that the optimiser's model gave, so its size is a lower limit. Stiff vibrations are the harmonic ones above 1300 cm⁻¹, of the atoms around the reacting bonds alone. A slab's gap and edges are those of the whole thin slab at its k-points, surface states and underside included, so they aren't the material's own. Where a molecule has no bound empty level, its LUMO is a state of its box. The dipole is the whole cell's, and is positive where its positive end is on top.", "in_order": [{"state": "the surface before the step", "is": "a minimum", "lengths_Å": {"O100–H97": 3.53, "O96–H97": 0.97, "Si79–O100": 1.61}, "stiff_vibrations_per_cm": [3550, 3644], "bonded_neighbours_Å": {"Si79": "O100 1.61, O70 1.61, O80 1.64, O68 1.65", "O96": "H97 0.97, Si72 1.61", "H97": "O96 0.97", "O100": "H101 0.97, Si79 1.61"}, "bader_charges_e": {"Si79": 3.34, "O96": -1.5, "H97": 0.66, "O100": -1.47}, "gap_eV": {"r²SCAN+rVV10": 6.2, "HSE06-D3(BJ)": 7.32}, "band_edges_from_the_vacuum_eV": {"r²SCAN+rVV10": {"highest_filled": -7.93, "lowest_empty": -1.73}, "HSE06-D3(BJ)": {"highest_filled": -8.87, "lowest_empty": -1.55}}, "dipole_e_Å": -0.34}, {"state": "the arriving gas", "is": "a molecule of HF", "lengths_Å": {"F102–H103": 0.92}, "stiff_vibrations_per_cm": [4095], "bonded_neighbours_Å": {"F102": "H103 0.92", "H103": "F102 0.92"}, "bader_charges_e": {"F102": -0.72, "H103": 0.72}, "homo_lumo_gap_eV": {"r²SCAN+rVV10": 9.73, "HSE06-D3(BJ)": 10.74}}, {"state": "the adsorbed complex", "is": "a minimum off the path, the lowest that was found with the gas whole, which may lie at another site", "energy_eV": -0.76, "lengths_Å": {"F102–H103": 0.97, "H103–O100": 1.55, "F102–H93": 1.74}, "stiff_vibrations_per_cm": [3137, 3407, 3488], "bonded_neighbours_Å": {"H93": "O92 0.97", "O100": "H101 0.98, Si79 1.64", "F102": "H103 0.97", "H103": "F102 0.97"}, "bader_charges_e": {"H93": 0.66, "O100": -1.47, "F102": -0.78, "H103": 0.74, "sum over the atoms from the gas": -0.04}, "gap_eV": {"r²SCAN+rVV10": 6.37, "HSE06-D3(BJ)": 7.52}, "dipole_e_Å": -0.45}, {"state": "the path's start", "is": "a minimum", "energy_eV": -0.63, "lengths_Å": {"Si79–F102": 3.64, "O96–H103": 1.45, "O100–H97": 4.33, "F102–H103": 0.99, "O96–H97": 0.97, "Si79–O100": 1.6}}, {"state": "the saddle", "is": "a saddle", "energy_eV": 0.83, "lengths_Å": {"Si79–F102": 1.77, "O96–H103": 1.05, "O100–H97": 1.71, "F102–H103": 1.47, "O96–H97": 1.01, "Si79–O100": 1.72}, "angles_deg": {"H103–F102–Si79": 101, "O100–Si79–F102": 82, "F102–H103–O96": 147, "H97–O96–H103": 94, "O96–H97–O100": 136, "Si79–O100–H97": 100}, "imaginary_wavenumber_per_cm": 263, "stiff_vibrations_per_cm": [1664, 2461, 3040, 3807], "bonded_neighbours_Å": {"Si79": "O80 1.66, O70 1.67, O100 1.72, O68 1.75, F102 1.77", "O96": "H97 1.01, H103 1.05, Si72 1.75", "H97": "O96 1.01", "O100": "H101 0.96, Si79 1.72", "F102": "Si79 1.77", "H103": "O96 1.05"}, "bader_charges_e": {"Si79": 3.35, "O96": -1.38, "H97": 0.66, "O100": -1.4, "F102": -0.83, "H103": 0.68}, "gap_eV": {"r²SCAN+rVV10": 6.05, "HSE06-D3(BJ)": 7.16}, "dipole_e_Å": -0.56}, {"state": "the path's end", "is": "a minimum", "energy_eV": -0.62, "lengths_Å": {"Si79–F102": 1.58, "O96–H103": 0.96, "O100–H97": 0.96, "F102–H103": 4.57, "O96–H97": 2.48, "Si79–O100": 2.71}, "stiff_vibrations_per_cm": [1621, 3722, 3810, 3811], "bonded_neighbours_Å": {"Si79": "F102 1.58, O70 1.60, O68 1.64, O80 1.65", "O96": "H103 0.96, Si72 1.65", "H97": "O100 0.96", "O100": "H97 0.96, H101 0.97", "F102": "Si79 1.58", "H103": "O96 0.96"}, "bader_charges_e": {"Si79": 3.36, "O96": -1.42, "H97": 0.59, "O100": -1.19, "F102": -0.86, "H103": 0.62}, "gap_eV": {"r²SCAN+rVV10": 6.22, "HSE06-D3(BJ)": 7.38}, "dipole_e_Å": -0.51}, {"state": "the surface after the step", "is": "a minimum", "lengths_Å": {"Si79–F102": 1.58, "O96–H103": 0.96, "F102–H103": 4.51}, "stiff_vibrations_per_cm": [3831], "bonded_neighbours_Å": {"Si79": "F102 1.58, O70 1.59, O80 1.63, O68 1.64", "O96": "H103 0.96, Si72 1.64", "F102": "Si79 1.58", "H103": "O96 0.96"}, "bader_charges_e": {"Si79": 3.36, "O96": -1.42, "F102": -0.87, "H103": 0.62}, "gap_eV": {"r²SCAN+rVV10": 6.35, "HSE06-D3(BJ)": 7.47}, "band_edges_from_the_vacuum_eV": {"r²SCAN+rVV10": {"highest_filled": -8.25, "lowest_empty": -1.9}, "HSE06-D3(BJ)": {"highest_filled": -9.17, "lowest_empty": -1.7}}, "dipole_e_Å": -0.49}, {"state": "the leaving gas", "is": "a molecule of H₂O", "lengths_Å": {"O100–H97": 0.96}, "stiff_vibrations_per_cm": [1641, 3810, 3912], "bonded_neighbours_Å": {"H97": "O100 0.96", "O100": "H101 0.96, H97 0.96"}, "bader_charges_e": {"H97": 0.57, "O100": -1.14}, "homo_lumo_gap_eV": {"r²SCAN+rVV10": 7.22, "HSE06-D3(BJ)": 7.97}}]}, "structures": {"about": "Positions in Å of the reacting groups and the atoms that hold them, with the vacuum along +z. The minima and saddles are r²SCAN+rVV10's. The slab is periodic in its plane, so two bonded atoms may be printed a cell apart.", "the path's start": "O68 11.71 6.16 13.36; O70 9.75 6.96 14.89; Si72 8.25 6.38 14.74; Si79 11.30 6.54 14.92; O80 12.16 7.85 15.40; O96 8.27 4.98 15.59; H97 7.48 4.45 15.77; O100 11.70 5.38 15.94; H101 11.23 4.54 15.98; F102 10.01 3.35 16.09; H103 9.31 4.02 15.91", "the saddle": "O68 11.75 6.28 13.36; O70 9.77 7.37 14.49; Si72 8.30 6.76 14.63; Si79 11.14 6.55 14.98; O80 12.31 7.62 15.47; O96 8.52 5.48 15.79; H97 9.20 4.82 15.42; O100 10.88 4.85 15.10; H101 11.16 4.42 14.29; F102 10.53 6.53 16.64; H103 9.20 5.92 16.45", "the path's end": "O68 11.71 6.16 13.39; O70 9.70 7.03 14.99; Si72 8.15 6.59 14.79; Si79 11.23 6.57 14.91; O80 12.14 7.85 15.38; O96 7.67 5.38 15.81; H97 9.48 3.84 15.12; O100 9.84 4.31 14.36; H101 9.19 4.21 13.66; F102 11.57 5.44 15.96; H103 7.04 5.75 16.44"}, "run_times": ["search for the step's paths with the learned potential PET-MAD and D3(BJ) (103 atoms): 2,219 s on 16 vCPUs (AMD EPYC).", "starts for a second search with the learned potential PET-MAD and D3(BJ) (103 atoms): 340 s on 8 vCPUs (Intel Xeon).", "searches for saddles and their ends with a learned potential, and not DFT (103 atoms): 53 s on one shared H100.", "r²SCAN+rVV10 relaxation, with the learned potential PET-MAD choosing the steps, 14 runs (100 to 103 atoms): 33 to 419 s each on 16 vCPUs (AMD EPYC, AMD EPYC 9755, AMD EPYC 9R45, Intel Xeon).", "r²SCAN+rVV10 single point, with a search for lower electronic states, 17 runs (100 to 103 atoms): 42 to 413 s each on 16 vCPUs (AMD EPYC, AMD EPYC 9755, Intel Xeon, Intel Xeon 6975P-C).", "r²SCAN+rVV10 relaxation of a molecule in the DFT code, with the learned potential PET-MAD choosing the steps, 2 runs (2 to 3 atoms): 11 to 52 s each on 8 vCPUs (AMD EPYC, Intel Xeon).", "r²SCAN+rVV10 single point of a molecule in the DFT code, with a search for lower electronic states, 2 runs (2 to 3 atoms): 17 to 51 s each on 8 vCPUs (AMD EPYC, Intel Xeon).", "r²SCAN+rVV10 search for saddles and their ends in the DFT code, with the learned potential PET-MAD choosing the steps (103 atoms): 548 s on 16 vCPUs (Intel Xeon).", "search for the lowest product with the learned potential PET-MAD and D3(BJ), 2 runs (103 atoms): 356 to 465 s each on 16 vCPUs (AMD EPYC).", "first guesses at the step's saddles with the learned potential PET-MAD and D3(BJ) (103 atoms): 449 s on 16 vCPUs (AMD EPYC).", "relaxations with a learned potential, and not DFT (100 atoms): 14 s on one shared H100.", "checks of the proposed structures with the learned potential PET-MAD and D3(BJ) (103 atoms): 108 s on 8 vCPUs (Intel Xeon).", "rev-vdW-DF2 single point of a molecule in the DFT code, with a search for lower electronic states, 2 runs (2 to 3 atoms): 9 to 39 s each on 8 vCPUs (AMD EPYC, Intel Xeon).", "RPBE single point of a molecule in the DFT code, with a search for lower electronic states, 2 runs (2 to 3 atoms): 6 to 23 s each on 8 vCPUs (AMD EPYC, Intel Xeon).", "HSE06-D3(BJ) single point of a molecule in the DFT code, with a search for lower electronic states, 2 runs (2 to 3 atoms): 12 to 29 s each on 8 vCPUs (AMD EPYC, AMD EPYC 9755).", "ωB97M-V single point of a molecule in the DFT code, with a search for lower electronic states, 2 runs (2 to 3 atoms): 30 to 54 s each on 8 vCPUs (AMD EPYC, AMD EPYC 9755).", "rev-vdW-DF2 single point, with a search for lower electronic states (101 atoms): 38 s on 16 vCPUs (Intel Xeon 6975P-C).", "RPBE single point, with a search for lower electronic states (101 atoms): 39 s on 16 vCPUs (AMD EPYC 9755).", "HSE06-D3(BJ) single point, with a search for lower electronic states (101 atoms): 12 s on one H100.", "ωB97M-V single point, with a search for lower electronic states (101 atoms): 25 s on one H100.", "rev-vdW-DF2 single points on 4 structures in the DFT code, with a search for lower electronic states (103 atoms): 210 s on 16 vCPUs (AMD EPYC 9755).", "RPBE single points on 4 structures in the DFT code, with a search for lower electronic states (103 atoms): 172 s on 16 vCPUs (AMD EPYC 9755).", "HSE06-D3(BJ) single points on 4 structures in the DFT code, with a search for lower electronic states (103 atoms): 77 s on one H100.", "ωB97M-V single points on 4 structures in the DFT code, with a search for lower electronic states (103 atoms): 123 s on one H100.", "r²SCAN+rVV10 force constants by finite differences in the DFT code, 5 runs (100 to 103 atoms): 364 to 1,202 s each on 16 vCPUs (AMD EPYC, AMD EPYC 9755, Intel Xeon).", "r²SCAN+rVV10 force constants by finite differences in the DFT code, 2 runs (2 to 3 atoms): 25 to 151 s each on 8 vCPUs (AMD EPYC, Intel Xeon).", "single points of a molecule or a capped cluster in HSE06-D3(BJ), ωB97M-V, r²SCAN+rVV10, in a triple-zeta basis, in the DFT code, 7 runs (2 to 15 atoms): 3 to 31 s each on 8 vCPUs (AMD EPYC, AMD EPYC 9755, Intel Xeon).", "CCSD(T) of a molecule or a capped cluster in a triple-zeta basis, with MP2 in a quadruple-zeta one, in the DFT code, 5 runs (12 to 15 atoms): 24 to 63 s each on 16 vCPUs (AMD EPYC, AMD EPYC 9755, Intel Xeon).", "CCSD(T) of a molecule or a capped cluster in a triple-zeta basis, with MP2 in a quadruple-zeta one, in the DFT code, 2 runs (2 to 3 atoms): 4 to 10 s each on 8 vCPUs (AMD EPYC, Intel Xeon)."]}